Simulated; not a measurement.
{"formula": "NiRh3Ga2", "space_group": "P-3m1", "property": "surface energy and work function", "of": {"face": "(1 0 -1 0)", "termination": "half a plane of NiRh, with RhGa at 1.21 Å beneath it as cut"}, "method": {"name": "r²SCAN on a slab", "program": "dft", "known_error": "In our r²SCAN tests on four faces of Fe and Ni, work functions were 0.25 to 1.0 eV too low, and Fe's mean surface energy matched measurement; other magnets' are untested."}, "notes": ["The slab was started in the crystal's magnetic order, and no other was tried at the face.", "The surface stress is rough: in our test on one face of a metal, it went from 0.8 to 1.9 N/m with the mesh and the thickness.", "The moments are sizes, for each element's outermost atoms, however deep those lie. Each is within a sphere whose radius is about 0.4 of its atom's shortest bond, so a change in that bond at the face changes the value by that alone.", "The cut leaves half of one plane on each side, and a face that ends in a whole plane can have very different values.", "The cut breaks 23.1 Rh–Ga (2.55 to 2.60 Å), 18.5 Rh–Rh (2.96 to 2.99 Å), 13.8 Ni–Ga (2.94 Å) and 13.8 Ni–Rh (2.58 Å) bonds per nm², for the two new faces together.", "The slab is bare and stoichiometric. A learned potential (PET-OMat) chose its cut and starting positions, from which r²SCAN relaxed it. A reconstruction may have been missed, and no other thickness was tried.", "The remaining notes are on the crystal's structure and ground state.", "r²SCAN can give a metal moments that are too large, or that the real one lacks, and can choose the wrong order."], "values": {"surface_energy_J_per_m2": 2.1, "work_function_eV": 4.52, "tensile_surface_stress_averaged_over_directions_N_per_m": 1.9, "outer_atoms_move_out_from_slab_middle_A": {"Ni": -0.15, "Rh": -0.29}, "moment_within_spheres_of_topmost_atoms_μB": {"Ni": 1.05, "Rh": 0.38}, "their_moment_within_spheres_in_the_crystal_μB": {"Ni": 1.06, "Rh": 0.31}}, "structure": {"cell": {"a": 4.205, "c": 5.152}, "sites": [["Ni", "1a", 0, 0, 0], ["Rh", "1b", 0, 0, 0.5], ["Rh", "2d", "1/3", "2/3", 0.1697], ["Ga", "2d", "1/3", "2/3", 0.6799]], "relaxed_in": "r²SCAN", "starting_structure": "a guess, made by putting other elements into another crystal's structure, and relaxing or resizing it with learned potentials", "slab": {"atoms": 36, "thickness_A": 10.9, "surface_cell": {"a": 5.15, "b": 8.41, "gamma": 90.0}}}, "ground_state": {"method": "r²SCAN", "program": "dft", "energy_above_hull_meV_per_atom": 0, "magnetic_order": "ferromagnetic"}, "notes_on_the_results": {"notes": ["Another cut of this face gives 2.13 J/m²."]}, "run_times": {"this_property": ["The learned potential PET-OMat, first guess at the structure, which DFT may not use (6 atoms): 7 s on 4 vCPUs (AMD EPYC).", "The learned potential PET-OMat, screening and relaxations of candidate slabs, 3 runs (at most 96 atoms): from 20 s (1 face) to 2.9 min (14 faces) on 16 vCPUs, summing to 3.8 min.", "r²SCAN relaxation in a fixed cell, 5 runs (spin-polarised, cell with vacuum): from 23 s (12 atoms, 81 k-points, 4 steps) to 2.9 min (36 atoms, 35 k-points, 5 steps) on 16 vCPUs (Intel Xeon), summing to 8.7 min.", "r²SCAN single point, 10 runs (spin-polarised): from 28 s (6 atoms, 13×13×13 k-mesh) to 5.4 min (36 atoms, 77 k-points, cell with vacuum) on 16 vCPUs, summing to 21 min.", "Together these used 9.1 vCPU-hours.", "These runs were for 5 cuts of its faces together."]}}